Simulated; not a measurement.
{"formula": "LuNiAl4", "space_group": "Cmcm", "property": "optical response and colour of a metal", "method": {"name": "r²SCAN", "program": "dft", "known_error": "In our tests on 21 metals, its reflectance near 633 nm missed the measured one by 4 percentage points in the median, but by 19 to 28 in copper, TiN and AuAl₂, and in an earlier test by 38 in VN."}, "notes": ["The spectrum is that of independent particles, without local fields or spin–orbit coupling. The free electrons' damping isn't calculated, but taken as 0.1 eV. The transitions between bands are smeared by 0.1 eV, and their lifetimes, which would smooth peaks and dips, are left out.", "A reflectance is a flat surface's at normal incidence, and the colour is that of its mirror reflection in daylight. They and ε are means over polarisations. The film is free-standing and has that mean ε, and the sunlight is AM1.5G. The sphere is far smaller than the wavelength, and a value for a range is a mean over photon energy. The dip is the lowest clear local minimum from 390 to 750 nm, and its place is only rough.", "The lowest plasmon is taken as the first energy at which ε₁ rises through zero with an ε₂ under 2, or under 5 if that zero is sharp. The strongest peak of energy loss can lie far higher. Over 8 eV ε₁ often grazes zero, so the plasmon can be many eV wide, and another zero could have counted. Its energy hasn't been tested against measurement."], "structure": {"cell": {"a": 3.997, "b": 15.084, "c": 6.572}, "sites": [["Lu", "4c", 0, 0.3797, 0.25], ["Ni", "4c", 0, 0.7274, 0.25], ["Al", "4a", 0, 0, 0], ["Al", "4c", 0, 0.575, 0.25], ["Al", "8f", 0, 0.1879, 0.0529]], "relaxed_in": "r²SCAN", "starting_structure": "a calculated one from the Materials Project"}, "values": {"unscreened_plasma_energy_of_free_electrons_eV": 4.5, "least_unscreened_plasma_energy_over_polarisations_eV": 2.84, "polarisation_of_plasmon_and_onset": "along a", "lowest_plasmon_eV": 16.31, "interband_onset_eV": null, "reflectance_percent": {"450 nm": 60, "550 nm": 59, "633 nm": 58, "650 nm": 58}, "permittivity_at_633_nm": {"ε1": 0.98, "ε2": 27}, "dip_in_reflectance": {"wavelength_nm": 650, "reflectance_percent": 58}, "interband_ε2": {"0.5 eV": 58, "0.75 eV": 39, "1 eV": 34, "1.25 eV": 33, "1.5 eV": 35, "2 eV": 26, "3 eV": 19, "5 eV": 7.7}, "colour_CIELAB": {"L*": 81, "a*": -1, "b*": -1, "C*": 1}, "sunlight_absorbed_by_an_opaque_piece_percent": 38, "daylight_through_a_10_nm_film_percent": 16, "width_of_hyperbolic_range_eV": 0.0, "absorption_of_a_small_sphere_in_water_um2_per_um3": {"400 to 700 nm": 11, "700 to 1350 nm": 4.3}, "mean_interband_ε2_from_800_to_2500_nm": 38}, "ground_state": {"method": "r²SCAN", "program": "dft", "energy_above_hull_meV_per_atom": 8, "magnetic_order": "none"}, "notes_on_the_results": {"notes": ["The free electrons' plasma energy is 4.50 eV (5.4 along a, 2.8 along b and 4.8 along c). The plasmon is given for light polarised along a, where the crystal conducts best. That polarisation's ε₁ first rises through zero at 1.47 eV, but with an ε₂ of 25 that is too damped to count as a plasmon. The lowest zero that is sharp, or has little loss, is the plasmon at 16.31 eV.", "For light polarised along a, the ε₂ of the transitions between bands is already over 1 at 0.3 eV, the lowest energy that is looked at, so no onset is given. A clear window, in which it stays under 1 just above the plasmon, is looked for only where the plasmon lies under 5 eV.", "At 633 nm, by axis, ε is 0.83 + 23i along a, 4.3 + 29i along b and −2.2 + 28i along c. Depending on the polarisation, it reflects 55% along a, 57% along b and 60% along c, a contrast of 5 points.", "The absorption of a small sphere of it in water has no strong, clear peak between 0.5 and 5 eV, but rises to 65 μm² per μm³ by 5 eV. The sphere's plasmon needs ε₁ near −3.5 and a small ε₂.", "From 0.39 eV to 2.34 eV, ε₁ is negative for one polarisation and positive for another. But to count as hyperbolic it has to be larger in size than ε₂ in both, and no such range is 0.05 eV wide. Within that stretch it comes nearest at 0.77 eV, where ε is −37 + 36i along a, 18 + 50i along b and −29 + 41i along c."]}, "run_times": {"this_property": ["r²SCAN single point with independent-particle optics (12 atoms, 360 k-points, 80 empty bands): 29 min on 4 vCPUs (AMD EPYC)."]}}